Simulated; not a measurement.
{"formula": "Ta2Ru3Si2", "space_group": "R3m", "property": "effective masses", "method": {"name": "r²SCAN without spin–orbit coupling or phonons, as the bare bands' conductivity masses, averaged over each edge's carriers at 300 K", "program": "The DFT code and BoltzTraP2 26.3.1", "known_error": "We have no test on the edges of a gap that may lie between d levels, whose masses depend strongly on the functional."}, "notes": ["A carrier's mass is the harmonic mean over directions.", "The distance to the next band is the least at one k-point, among the states within 0.1 eV of the edge.", "Spin–orbit coupling splits a degenerate valence top, and can make the holes' density-of-states mass lighter.", "Coordinates of k are in the reciprocal axes of the conventional cell.", "The remaining notes are on the crystal's structure and ground state.", "In an intermetallic compound, boride, carbide or silicide of a transition metal, the gap in r²SCAN can be too wide as well as too narrow."], "caution": "Some of these results are doubtful; see the notes after them.", "values": {"electron_mass_mₑ": 0.31, "electron_masses_by_direction_mₑ": {"in the ab plane": 0.34, "along c": 0.27}, "electron_density_of_states_mass_mₑ": 0.67, "effective_density_of_conduction_states_at_300_K_per_cm3": 1.4e+19, "conduction_bottom_at": "zone-boundary point k = (0, 0.5, 1)", "distance_to_the_next_conduction_band_eV": 0.92, "hole_mass_mₑ": 0.57, "hole_masses_by_direction_mₑ": {"in the ab plane": 0.41, "along c": 2.9}, "hole_density_of_states_mass_mₑ": 1.5, "effective_density_of_valence_states_at_300_K_per_cm3": 4.7e+19, "valence_top_at": "Γ", "distance_to_the_next_valence_band_eV": 0.0}, "structure": {"cell": {"a": 4.236, "c": 20.674}, "sites": [["Ta", "3a", 0, 0, 0], ["Ta", "3a", 0, 0, 0.4897], ["Ru", "3a", 0, 0, 0.1219], ["Ru", "3a", 0, 0, 0.619], ["Ru", "3a", 0, 0, 0.8715], ["Si", "3a", 0, 0, 0.2512], ["Si", "3a", 0, 0, 0.7413]], "relaxed_in": "r²SCAN", "starting_structure": "a calculated one from the Open Quantum Materials Database"}, "ground_state": {"method": "r²SCAN", "program": "dft", "energy_above_hull_meV_per_atom": 28, "magnetic_order": "none"}, "notes_on_the_results": {"notes": ["Two bands meet at the valence top, to within 5 meV.", "The gap of these bands, 0.44 eV, is well under HSE06's with spin–orbit coupling, 0.86, but HSE06 can overstate the gaps of such compounds, so either may be the nearer."]}, "run_times": {"this_property": ["r²SCAN single point with band energies, 5 runs (7 atoms, 242 k-points): from 8 s (bands at 1 k-point) to 30 s (bands at 253 k-points) on 4 vCPUs (AMD EPYC), summing to 93 s.", "r²SCAN single point with band energies, 2 runs (7 atoms, 242 k-points, bands at 320 k-points): 11 to 12 s each on 16 vCPUs (AMD EPYC).", "BoltzTraP2, band interpolation and Boltzmann transport (7 atoms, 4 bands, 759 irreducible k-points): 36 s on 4 vCPUs (AMD EPYC).", "Together these used 15 vCPU-minutes."]}}